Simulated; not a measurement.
{"series": "Core levels after adsorption of HfCl4 on bare HfO₂", "what_changes": "its form and face", "about": "These values are gathered from the members' own records, and the series may have further members that aren't given here. A pair of members is compared in the methods that have both. The methods disagree on it if two put it in opposite orders, each by more than any stated margin, and it's otherwise too close to tell if one is within that margin. Signs are counted likewise. A percentage is null where the mean size is within the margin. Agreement between methods doesn't show that they're right.", "quantities": [{"quantity": "Hf 4f7/2 binding energy from the clean face's vacuum level, in eV", "methods_and_checks": ["Plane-wave PAW DFT in VASP 6.6.1, as the difference of total energies with and without a core hole, corrected on a surface for the hole's periodic images. Each functional takes the same structure, which r²SCAN+rVV10 in our DFT code relaxed, mostly from a learned potential's proposal. Each element's binding energies are tied to one measured line, so the functionals' agreement on their size shows little, and it's their changes between members that test them. The runs have a frozen core, and on our test molecules r²SCAN's 2p shifts of Al, Si, P and S were on average 6 to 7% larger than all-electron PySCF's, by up to 0.6 eV, and some metals' were off by as large a share or more. A small shift whose initial- and final-state parts nearly cancel can be off by a larger one. A member with unlike atoms of an element gives the sort that its note names. Unless the quantity names an element, that atom can be of another element from one member to the next, as the one that binds comes first. Outside metals each face has its own zero, its vacuum level, so a change of binding energy between faces includes that of their potentials, and spectra wouldn't show it as it stands. Members can differ in their site and coverage, and their own records have the known errors."], "members": [{"member": "bare monoclinic HfO₂(-111)", "note": "4f7/2 of Hf in HfCl4, bonded to 4 Cl, and to 2 O of the surface; its own record has a doubt; its sort is unchecked against measurements", "r²SCAN": 22.32, "HSE06": 22.35, "PBEsol": 21.91}, {"member": "bare monoclinic HfO₂(001)", "note": "4f7/2 of Hf in HfCl4, bonded to 4 Cl, and to 2 O of the surface; its own record has a doubt; its sort is unchecked against measurements", "r²SCAN": 22.41, "HSE06": 22.41, "PBEsol": 22.01}], "agreement": {"margin": 0.1, "all methods": {"on_each_member's_sign": {"agree": 2, "disagree": 0}, "on_each_pair's_order": {"agree": 0, "disagree": 0, "too_close_to_tell": 1}}, "HSE06 against r²SCAN": {"on_each_member's_sign": {"agree": 2, "disagree": 0}, "on_each_pair's_order": {"agree": 0, "disagree": 0, "too_close_to_tell": 1}, "mean_difference": 0.015, "mean_absolute_difference_as_percent_of_the_mean_size": 0.1, "mean_absolute_difference_in_changes_between_members_as_percent_of_their_mean_size": null}, "PBEsol against r²SCAN": {"on_each_member's_sign": {"agree": 2, "disagree": 0}, "on_each_pair's_order": {"agree": 0, "disagree": 0, "too_close_to_tell": 1}, "mean_difference": -0.405, "mean_absolute_difference_as_percent_of_the_mean_size": 1.8, "mean_absolute_difference_in_changes_between_members_as_percent_of_their_mean_size": null}}}, {"quantity": "shift from free HfCl4's Hf bonded to 4 Cl, in eV", "methods_and_checks": ["Plane-wave PAW DFT in VASP 6.6.1, as the difference of total energies with and without a core hole, corrected on a surface for the hole's periodic images. Each functional takes the same structure, which r²SCAN+rVV10 in our DFT code relaxed, mostly from a learned potential's proposal. Each element's binding energies are tied to one measured line, so the functionals' agreement on their size shows little, and it's their changes between members that test them. The runs have a frozen core, and on our test molecules r²SCAN's 2p shifts of Al, Si, P and S were on average 6 to 7% larger than all-electron PySCF's, by up to 0.6 eV, and some metals' were off by as large a share or more. A small shift whose initial- and final-state parts nearly cancel can be off by a larger one. A member with unlike atoms of an element gives the sort that its note names. Unless the quantity names an element, that atom can be of another element from one member to the next, as the one that binds comes first. Outside metals each face has its own zero, its vacuum level, so a change of binding energy between faces includes that of their potentials, and spectra wouldn't show it as it stands. Members can differ in their site and coverage, and their own records have the known errors."], "members": [{"member": "bare monoclinic HfO₂(-111)", "note": "4f7/2 of Hf in HfCl4, bonded to 4 Cl, and to 2 O of the surface; counted from free HfCl4's Hf bonded to 4 Cl; its own record has a doubt; its sort is unchecked against measurements", "r²SCAN": -1.95, "HSE06": -1.92, "PBEsol": -1.98}, {"member": "bare monoclinic HfO₂(001)", "note": "4f7/2 of Hf in HfCl4, bonded to 4 Cl, and to 2 O of the surface; counted from free HfCl4's Hf bonded to 4 Cl; its own record has a doubt; its sort is unchecked against measurements", "r²SCAN": -1.86, "HSE06": -1.86, "PBEsol": -1.87}], "agreement": {"margin": 0.1, "all methods": {"on_each_member's_sign": {"agree": 2, "disagree": 0}, "on_each_pair's_order": {"agree": 0, "disagree": 0, "too_close_to_tell": 1}}, "HSE06 against r²SCAN": {"on_each_member's_sign": {"agree": 2, "disagree": 0}, "on_each_pair's_order": {"agree": 0, "disagree": 0, "too_close_to_tell": 1}, "mean_difference": 0.015, "mean_absolute_difference_as_percent_of_the_mean_size": 0.8, "mean_absolute_difference_in_changes_between_members_as_percent_of_their_mean_size": null}, "PBEsol against r²SCAN": {"on_each_member's_sign": {"agree": 2, "disagree": 0}, "on_each_pair's_order": {"agree": 0, "disagree": 0, "too_close_to_tell": 1}, "mean_difference": -0.02, "mean_absolute_difference_as_percent_of_the_mean_size": 1.0, "mean_absolute_difference_in_changes_between_members_as_percent_of_their_mean_size": null}}}, {"quantity": "Cl 2p3/2 binding energy from the clean face's vacuum level, in eV", "methods_and_checks": ["Plane-wave PAW DFT in VASP 6.6.1, as the difference of total energies with and without a core hole, corrected on a surface for the hole's periodic images. Each functional takes the same structure, which r²SCAN+rVV10 in our DFT code relaxed, mostly from a learned potential's proposal. Each element's binding energies are tied to one measured line, so the functionals' agreement on their size shows little, and it's their changes between members that test them. The runs have a frozen core, and on our test molecules r²SCAN's 2p shifts of Al, Si, P and S were on average 6 to 7% larger than all-electron PySCF's, by up to 0.6 eV, and some metals' were off by as large a share or more. A small shift whose initial- and final-state parts nearly cancel can be off by a larger one. A member with unlike atoms of an element gives the sort that its note names. Unless the quantity names an element, that atom can be of another element from one member to the next, as the one that binds comes first. Outside metals each face has its own zero, its vacuum level, so a change of binding energy between faces includes that of their potentials, and spectra wouldn't show it as it stands. Members can differ in their site and coverage, and their own records have the known errors."], "members": [{"member": "bare monoclinic HfO₂(-111)", "note": "2p3/2 of Cl in HfCl4, bonded to Hf, and to 2 Hf of the surface; its own record has a doubt; its sort is unchecked against measurements", "r²SCAN": 203.82, "HSE06": 203.83, "PBEsol": 203.84}, {"member": "bare monoclinic HfO₂(001)", "note": "2p3/2 of Cl in HfCl4, bonded to Hf, and to 2 Hf of the surface; its own record has a doubt; its sort is unchecked against measurements", "r²SCAN": 205.02, "HSE06": 205.04, "PBEsol": 205.0}], "agreement": {"margin": 0.1, "all methods": {"on_each_member's_sign": {"agree": 2, "disagree": 0}, "on_each_pair's_order": {"agree": 1, "disagree": 0}}, "HSE06 against r²SCAN": {"on_each_member's_sign": {"agree": 2, "disagree": 0}, "on_each_pair's_order": {"agree": 1, "disagree": 0}, "mean_difference": 0.015, "mean_absolute_difference_as_percent_of_the_mean_size": 0.0, "mean_absolute_difference_in_changes_between_members_as_percent_of_their_mean_size": 0.8}, "PBEsol against r²SCAN": {"on_each_member's_sign": {"agree": 2, "disagree": 0}, "on_each_pair's_order": {"agree": 1, "disagree": 0}, "mean_difference": 0.0, "mean_absolute_difference_as_percent_of_the_mean_size": 0.0, "mean_absolute_difference_in_changes_between_members_as_percent_of_their_mean_size": 3.3}}}, {"quantity": "shift from free HfCl4's Cl bonded to Hf, in eV", "methods_and_checks": ["Plane-wave PAW DFT in VASP 6.6.1, as the difference of total energies with and without a core hole, corrected on a surface for the hole's periodic images. Each functional takes the same structure, which r²SCAN+rVV10 in our DFT code relaxed, mostly from a learned potential's proposal. Each element's binding energies are tied to one measured line, so the functionals' agreement on their size shows little, and it's their changes between members that test them. The runs have a frozen core, and on our test molecules r²SCAN's 2p shifts of Al, Si, P and S were on average 6 to 7% larger than all-electron PySCF's, by up to 0.6 eV, and some metals' were off by as large a share or more. A small shift whose initial- and final-state parts nearly cancel can be off by a larger one. A member with unlike atoms of an element gives the sort that its note names. Unless the quantity names an element, that atom can be of another element from one member to the next, as the one that binds comes first. Outside metals each face has its own zero, its vacuum level, so a change of binding energy between faces includes that of their potentials, and spectra wouldn't show it as it stands. Members can differ in their site and coverage, and their own records have the known errors."], "members": [{"member": "bare monoclinic HfO₂(-111)", "note": "2p3/2 of Cl in HfCl4, bonded to Hf, and to 2 Hf of the surface; counted from free HfCl4's Cl bonded to Hf; its own record has a doubt; its sort is unchecked against measurements", "r²SCAN": -2.31, "HSE06": -2.32, "PBEsol": -2.3}, {"member": "bare monoclinic HfO₂(001)", "note": "2p3/2 of Cl in HfCl4, bonded to Hf, and to 2 Hf of the surface; counted from free HfCl4's Cl bonded to Hf; its own record has a doubt; its sort is unchecked against measurements", "r²SCAN": -1.11, "HSE06": -1.11, "PBEsol": -1.14}], "agreement": {"margin": 0.1, "all methods": {"on_each_member's_sign": {"agree": 2, "disagree": 0}, "on_each_pair's_order": {"agree": 1, "disagree": 0}}, "HSE06 against r²SCAN": {"on_each_member's_sign": {"agree": 2, "disagree": 0}, "on_each_pair's_order": {"agree": 1, "disagree": 0}, "mean_difference": -0.005, "mean_absolute_difference_as_percent_of_the_mean_size": 0.3, "mean_absolute_difference_in_changes_between_members_as_percent_of_their_mean_size": 0.8}, "PBEsol against r²SCAN": {"on_each_member's_sign": {"agree": 2, "disagree": 0}, "on_each_pair's_order": {"agree": 1, "disagree": 0}, "mean_difference": -0.01, "mean_absolute_difference_as_percent_of_the_mean_size": 1.2, "mean_absolute_difference_in_changes_between_members_as_percent_of_their_mean_size": 3.3}}}, {"quantity": "shift from the substrate's own line, of a surface atom that the species has changed, in eV", "methods_and_checks": ["Plane-wave PAW DFT in VASP 6.6.1, as the difference of total energies with and without a core hole, corrected on a surface for the hole's periodic images. Each functional takes the same structure, which r²SCAN+rVV10 in our DFT code relaxed, mostly from a learned potential's proposal. Each element's binding energies are tied to one measured line, so the functionals' agreement on their size shows little, and it's their changes between members that test them. The runs have a frozen core, and on our test molecules r²SCAN's 2p shifts of Al, Si, P and S were on average 6 to 7% larger than all-electron PySCF's, by up to 0.6 eV, and some metals' were off by as large a share or more. A small shift whose initial- and final-state parts nearly cancel can be off by a larger one. A member with unlike atoms of an element gives the sort that its note names. Unless the quantity names an element, that atom can be of another element from one member to the next, as the one that binds comes first. Outside metals each face has its own zero, its vacuum level, so a change of binding energy between faces includes that of their potentials, and spectra wouldn't show it as it stands. Members can differ in their site and coverage, and their own records have the known errors."], "members": [{"member": "bare monoclinic HfO₂(-111)", "note": "4f7/2 of surface Hf bonded to 6 O, and to Cl of the species; its own record has a doubt; its sort is unchecked against measurements", "r²SCAN": 0.04, "HSE06": 0.05, "PBEsol": 0.01}, {"member": "bare monoclinic HfO₂(001)", "note": "4f7/2 of surface Hf bonded to 5 O, and to Cl of the species; its own record has a doubt; its sort is unchecked against measurements", "r²SCAN": 0.21, "HSE06": 0.23, "PBEsol": 0.21}], "agreement": {"margin": 0.1, "all methods": {"on_each_member's_sign": {"agree": 1, "disagree": 0, "too_close_to_tell": 1}, "on_each_pair's_order": {"agree": 1, "disagree": 0}}, "HSE06 against r²SCAN": {"on_each_member's_sign": {"agree": 1, "disagree": 0, "too_close_to_tell": 1}, "on_each_pair's_order": {"agree": 1, "disagree": 0}, "mean_difference": 0.015, "mean_absolute_difference_as_percent_of_the_mean_size": 12.0, "mean_absolute_difference_in_changes_between_members_as_percent_of_their_mean_size": 5.9}, "PBEsol against r²SCAN": {"on_each_member's_sign": {"agree": 1, "disagree": 0, "too_close_to_tell": 1}, "on_each_pair's_order": {"agree": 1, "disagree": 0}, "mean_difference": -0.015, "mean_absolute_difference_as_percent_of_the_mean_size": 12.0, "mean_absolute_difference_in_changes_between_members_as_percent_of_their_mean_size": 17.6}}}]}